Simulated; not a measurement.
{"material": "amorphous SiO₂/largely crystalline HfO₂ with an oxide layer of 50% Ba and 50% Pa", "family": "dipole layers between amorphous silica and largely crystalline hafnia", "design": {"dopant": "Ba", "codopant": "Pa", "share": 50}, "added_cations_1e14_per_cm2": {"Ba": 3.63, "Pa": 3.63}, "method": "Learned potentials made this structure. NEP89 quenched the two films, and PET-MAD relaxed them, and then, with every mass set to 25 u, melted the middle of the stack at 5000 K, held it at 3200 K for 4.5 ps, cooled it to 1400 K in 9 ps and then to 100 K, and relaxed it. r²SCAN at 500 eV (PAW, Γ point, dipole correction) then relaxed it for up to 12 steps, towards 0.12 eV/Å. Atoms tagged 0 stayed where the potentials put them, and those tagged 2 moved as one body. The undoped stacks' and crystalline oxides' values were calculated beforehand in the DFT code, with the same PAW files. A threshold shift is the vacuum step of a blank, which is the same stack with a layer of HfO₂, less this stack's.", "check_against_measurements": "This method missed its check: for six elements, differences between mean shifts were 0.32 V off, where 0.25 was allowed and predicting no change gives 0.44. That supports a large change's direction, and not its size. The other quantities are unchecked. No measured shift was compared for Ba. No measured shift was compared for Pa.", "limits": "There is no silicon channel, gate metal or fixed charge, and the layer was put at the interface by hand. The potentials have no explicit long-range electrostatics. PET-MAD's energies favour large dipoles more than r²SCAN's do, so it probably exaggerates differences between layers. The slab's free faces can set its gap. The melt's height is fixed by an assumed volume for each oxide, which the added thickness mostly repeats.", "note": "This is one small glass. Its step scatters from glass to glass by 0.6 to 1.2 V, depending on the layer, so only the mean of many is a prediction. A state's shares are as the DFT code divides it among the atoms, and another division would give other shares.", "zero_of_the_shifts": "The blank only adds HfO₂ to HfO₂, which should shift nothing, yet its vacuum step lies 0.26 ± 0.05 V from that of the stack with no layer, for an unknown cause. So the zero of these shifts is unsure by about that much, and those from the blank were mostly more negative than the measured ones.", "threshold_shift_of_all_cells_V": {"mean": -0.665, "standard_error": 0.073, "cells": 128, "mean_from_the_stack_with_no_layer": -0.401}, "r2SCAN": {"vacuum_step_hafnia_less_silica_eV": -1.37, "slab_gap_eV": 2.945, "highest_filled_state_shares": {"Si": 0.02, "O": 0.94, "Hf": 0.01, "Pa": 0.01, "Ba": 0.01}, "lowest_empty_state_shares": {"Si": 0.0, "O": 0.11, "Hf": 0.01, "Pa": 0.88, "Ba": 0.0}, "threshold_shift_V": -0.651, "largest_force_left_eV_per_angstrom": 0.412, "dopants": {"Ba": {"effective_coordination_number": 5.51, "oxygen_bond_angstrom": 2.722, "share_of_its_oxygens_on_Si": 0.61, "share_of_its_oxygens_on_Hf": 0.26}, "Pa": {"effective_coordination_number": 5.0, "oxygen_bond_angstrom": 2.169, "share_of_its_oxygens_on_Si": 0.17, "share_of_its_oxygens_on_Hf": 0.56}}, "Si_O_Si_bridges": 44, "oxygens_on_one_Si": 8, "O_O_bonds": 0}, "structure_from_the_learned_potentials": {"cell_angstrom": [10.5, 10.5, 29.0], "elements": "Si O O Si O O Si O O O O O O O O O O O Si Si O Si O O O O Si Si O O Si O O Si Si O Si O Si Si O O O O Si Si O O O O O O O Si Si O O O Si Si Si O O Si O O O Si O O O Si O Hf Hf O Hf O O O Hf O O Hf O O O O O O Hf Hf Hf O O O O Hf O Hf Hf O O Hf Hf O O Hf O Hf Hf O Hf O Hf O Hf O O O O O Hf O O Hf O O O Hf O O O O O O O O O O O Hf O Hf O O O O O Pa Pa O O Ba O O O O Ba Pa Ba O Ba O Pa O", "tags": "1101100101110010011011110110010001000101000001111001001000110110100010101112221221122122211212112222111212211222211211112211221211212112212211121111111111111111111111", "positions_angstrom": [[3.983, 9.837, 11.317], [3.343, 6.59, 9.681], [6.627, 9.704, 5.224], [9.254, 1.958, 11.842], [7.732, 6.541, 11.888], [6.718, 4.893, 7.418], [4.509, 2.993, 8.131], [5.86, 2.959, 9.037], [7.6, 8.615, 7.516], [0.096, 0.957, 12.161], [5.379, 5.493, 11.146], [7.069, 9.877, 9.773], [5.556, 5.339, 5.081], [1.045, 4.351, 5.742], [4.016, 9.851, 9.7], [8.348, 3.036, 8.082], [1.243, 9.675, 5.355], [7.615, 4.805, 9.913], [2.571, 7.229, 10.953], [0.204, 8.68, 6.132], [5.444, 10.371, 11.788], [7.042, 10.288, 11.348], [0.642, 10.25, 9.926], [1.183, 7.805, 10.279], [4.457, 6.346, 7.201], [8.961, 2.905, 13.101], [2.401, 6.29, 13.997], [7.862, 9.688, 6.301], [9.864, 2.401, 6.045], [2.238, 6.254, 12.247], [4.021, 10.445, 8.241], [7.293, 3.114, 5.633], [2.915, 6.08, 5.108], [0.694, 3.232, 9.727], [3.371, 5.82, 8.263], [4.822, 3.277, 6.552], [7.117, 3.914, 8.662], [9.771, 2.729, 10.468], [1.555, 5.878, 5.997], [6.757, 6.022, 10.662], [3.652, 4.265, 8.681], [3.831, 10.454, 5.12], [1.917, 5.953, 7.579], [3.85, 1.557, 8.33], [6.113, 4.17, 6.08], [1.282, 0.716, 11.04], [6.758, 7.27, 9.599], [6.168, 7.991, 13.543], [7.874, 1.164, 11.506], [1.891, 1.73, 5.974], [5.171, 9.845, 7.259], [1.749, 2.091, 10.336], [8.015, 0.734, 6.79], [0.844, 2.901, 6.478], [7.676, 7.79, 12.989], [9.223, 9.119, 5.623], [2.683, 10.059, 7.405], [0.941, 3.118, 8.092], [0.234, 8.783, 9.36], [7.662, 8.51, 9.125], [2.395, 0.167, 5.919], [1.431, 5.002, 14.456], [6.424, 7.049, 15.967], [8.362, 2.306, 6.611], [2.647, 0.205, 11.804], [4.749, 7.971, 5.202], [0.517, 7.113, 5.74], [4.431, 6.442, 5.586], [9.208, 8.324, 9.649], [0.293, 8.938, 7.739], [1.07, 4.62, 10.363], [5.069, 9.499, 5.66], [5.338, 9.164, 18.191], [6.505, 2.188, 19.722], [9.176, 0.568, 18.229], [3.733, 9.172, 22.1], [4.85, 7.424, 22.388], [6.215, 0.421, 23.861], [2.536, 2.246, 18.128], [3.731, 5.677, 22.1], [4.848, 0.422, 22.386], [7.628, 3.874, 20.004], [10.272, 3.914, 20.225], [7.514, 9.166, 23.489], [3.733, 2.174, 22.098], [0.308, 7.382, 20.154], [8.983, 5.67, 22.1], [6.259, 2.166, 21.902], [8.658, 0.416, 23.911], [7.598, 0.29, 19.504], [5.097, 5.415, 15.952], [2.265, 9.171, 23.493], [1.083, 5.521, 19.77], [3.409, 3.924, 23.912], [4.091, 9.894, 14.268], [8.859, 7.471, 14.002], [8.658, 3.915, 23.91], [4.848, 3.925, 22.386], [8.663, 7.418, 23.917], [7.51, 2.166, 23.487], [3.795, 3.945, 18.692], [4.05, 0.33, 16.609], [3.956, 7.357, 16.444], [2.262, 2.173, 23.488], [3.844, 0.455, 18.597], [0.966, 3.923, 23.862], [8.984, 9.166, 22.099], [0.975, 9.282, 19.715], [6.17, 3.724, 15.594], [10.102, 7.418, 22.392], [10.098, 3.918, 22.387], [1.013, 9.161, 21.909], [7.513, 5.667, 23.489], [10.419, 2.189, 18.164], [6.489, 9.11, 19.855], [3.414, 7.425, 23.919], [1.204, 2.162, 19.776], [5.265, 5.556, 18.121], [1.799, 7.675, 14.478], [5.06, 7.403, 20.226], [6.261, 9.164, 21.905], [6.221, 7.418, 23.862], [4.015, 7.483, 18.419], [2.337, 3.834, 20.109], [6.216, 3.921, 23.86], [2.262, 5.673, 23.492], [2.677, 8.939, 18.648], [1.009, 2.166, 21.904], [5.131, 3.947, 20.254], [9.047, 3.944, 18.437], [6.26, 5.668, 21.904], [7.604, 7.54, 19.844], [1.011, 5.667, 21.906], [10.285, 0.477, 20.222], [2.813, 5.957, 18.914], [3.408, 0.424, 23.911], [8.982, 2.165, 22.096], [6.612, 0.903, 15.02], [0.971, 7.417, 23.867], [0.967, 0.423, 23.862], [2.301, 0.474, 19.956], [6.665, 5.721, 19.712], [9.056, 4.041, 16.257], [10.098, 0.417, 22.387], [7.809, 2.329, 17.976], [3.552, 8.323, 11.656], [8.831, 0.484, 16.296], [5.115, 0.423, 20.25], [5.042, 2.224, 18.357], [8.131, 2.367, 15.458], [5.282, 8.717, 15.318], [2.476, 2.099, 14.956], [3.952, 5.836, 14.3], [9.22, 7.08, 16.509], [0.027, 2.161, 15.289], [8.063, 5.625, 18.241], [4.77, 2.48, 13.342], [10.293, 9.385, 18.103], [1.292, 10.14, 14.565], [1.304, 3.44, 16.112], [10.03, 5.32, 12.354], [3.449, 4.25, 16.619], [3.631, 3.933, 11.612], [0.42, 4.94, 17.903], [4.6, 1.758, 15.096], [7.893, 9.198, 12.175]]}, "structure_after_r2SCAN": {"cell_angstrom": [10.5, 10.5, 29.0], "elements": "Si O O Si O O Si O O O O O O O O O O O Si Si O Si O O O O Si Si O O Si O O Si Si O Si O Si Si O O O O Si Si O O O O O O O Si Si O O O Si Si Si O O Si O O O Si O O O Si O Hf Hf O Hf O O O Hf O O Hf O O O O O O Hf Hf Hf O O O O Hf O Hf Hf O O Hf Hf O O Hf O Hf Hf O Hf O Hf O Hf O O O O O Hf O O Hf O O O Hf O O O O O O O O O O O Hf O Hf O O O O O Pa Pa O O Ba O O O O Ba Pa Ba O Ba O Pa O", "tags": "1101100101110010011011110110010001000101000001111001001000110110100010101112221221122122211212112222111212211222211211112211221211212112212211121111111111111111111111", "positions_angstrom": [[4.01, 9.859, 11.331], [3.367, 6.627, 9.651], [6.627, 9.704, 5.224], [9.274, 1.99, 11.732], [7.757, 6.593, 11.811], [6.718, 4.893, 7.418], [4.509, 2.993, 8.131], [5.862, 2.962, 9.034], [7.6, 8.615, 7.516], [0.083, 0.996, 12.082], [5.387, 5.523, 11.108], [7.069, 9.934, 9.67], [5.556, 5.339, 5.081], [1.045, 4.351, 5.742], [4.004, 9.857, 9.699], [8.348, 3.036, 8.082], [1.243, 9.675, 5.355], [7.624, 4.828, 9.893], [2.588, 7.274, 10.905], [0.204, 8.68, 6.132], [5.488, 10.438, 11.697], [7.064, 10.366, 11.23], [0.664, 10.287, 9.88], [1.19, 7.839, 10.253], [4.457, 6.346, 7.201], [8.95, 2.9, 13.022], [2.437, 6.28, 13.9], [7.862, 9.688, 6.301], [9.864, 2.401, 6.045], [2.222, 6.316, 12.187], [4.021, 10.445, 8.241], [7.293, 3.114, 5.633], [2.915, 6.08, 5.108], [0.744, 3.276, 9.706], [3.371, 5.82, 8.263], [4.822, 3.277, 6.552], [7.117, 3.914, 8.662], [9.801, 2.823, 10.421], [1.555, 5.878, 5.997], [6.758, 6.052, 10.621], [3.652, 4.265, 8.681], [3.831, 10.454, 5.12], [1.917, 5.953, 7.579], [3.85, 1.557, 8.33], [6.113, 4.17, 6.08], [1.3, 0.743, 11.006], [6.744, 7.306, 9.572], [6.332, 8.139, 13.443], [7.873, 1.258, 11.364], [1.891, 1.73, 5.974], [5.171, 9.845, 7.259], [1.776, 2.131, 10.335], [8.015, 0.734, 6.79], [0.844, 2.901, 6.478], [7.805, 7.893, 12.839], [9.223, 9.119, 5.623], [2.683, 10.059, 7.405], [0.941, 3.118, 8.092], [0.234, 8.814, 9.352], [7.666, 8.531, 9.111], [2.395, 0.167, 5.919], [1.496, 4.932, 14.251], [6.686, 7.243, 15.793], [8.362, 2.306, 6.611], [2.646, 0.215, 11.783], [4.749, 7.971, 5.202], [0.517, 7.113, 5.74], [4.431, 6.442, 5.586], [9.208, 8.354, 9.648], [0.293, 8.938, 7.739], [1.137, 4.671, 10.306], [5.069, 9.499, 5.66], [5.509, 9.305, 17.84], [6.662, 2.285, 19.34], [9.346, 0.626, 17.935], [3.928, 9.265, 21.733], [5.045, 7.517, 22.022], [6.41, 0.514, 23.494], [2.72, 2.378, 17.788], [3.926, 5.77, 21.733], [5.043, 0.516, 22.019], [7.798, 3.967, 19.651], [10.454, 4.001, 19.871], [7.709, 9.259, 23.122], [3.928, 2.268, 21.731], [0.49, 7.479, 19.788], [9.178, 5.763, 21.734], [6.454, 2.26, 21.536], [8.853, 0.509, 23.544], [7.786, 0.391, 19.214], [5.378, 5.672, 15.628], [2.46, 9.264, 23.126], [1.269, 5.618, 19.408], [3.604, 4.017, 23.546], [4.18, 9.704, 13.977], [9.062, 7.577, 13.754], [8.853, 4.008, 23.543], [5.043, 4.018, 22.019], [8.858, 7.511, 23.55], [7.705, 2.259, 23.12], [3.969, 4.075, 18.337], [4.061, 0.347, 16.258], [4.214, 7.534, 16.112], [2.457, 2.266, 23.121], [4.002, 0.506, 18.247], [1.161, 4.016, 23.495], [9.18, 9.259, 21.733], [1.178, 9.371, 19.371], [6.423, 3.883, 15.332], [10.297, 7.511, 22.025], [10.293, 4.011, 22.02], [1.208, 9.254, 21.542], [7.708, 5.76, 23.122], [10.598, 2.255, 17.81], [6.676, 9.215, 19.503], [3.609, 7.518, 23.552], [1.399, 2.271, 19.423], [5.462, 5.696, 17.807], [1.745, 7.549, 14.535], [5.273, 7.512, 19.866], [6.456, 9.257, 21.538], [6.416, 7.511, 23.496], [4.217, 7.563, 18.077], [2.516, 3.952, 19.766], [6.411, 4.014, 23.494], [2.457, 5.766, 23.125], [2.884, 9.012, 18.354], [1.204, 2.26, 21.538], [5.31, 3.982, 19.867], [9.217, 4.039, 18.113], [6.455, 5.761, 21.537], [7.815, 7.667, 19.438], [1.206, 5.76, 21.54], [10.475, 0.561, 19.868], [2.985, 6.051, 18.512], [3.604, 0.517, 23.544], [9.177, 2.258, 21.73], [6.544, 1.08, 14.904], [1.166, 7.51, 23.501], [1.162, 0.516, 23.495], [2.484, 0.577, 19.604], [6.881, 5.843, 19.345], [9.405, 3.994, 15.928], [10.294, 0.51, 22.02], [8.006, 2.409, 17.627], [3.577, 8.338, 11.624], [8.707, 0.337, 16.106], [5.298, 0.541, 19.884], [5.236, 2.277, 17.894], [8.27, 2.296, 15.183], [5.539, 9.055, 15.173], [2.516, 2.231, 14.846], [4.01, 5.872, 14.099], [9.482, 7.291, 16.228], [-0.005, 1.91, 15.068], [8.253, 5.704, 17.87], [4.744, 2.563, 13.336], [10.565, 9.519, 17.721], [1.679, 10.096, 14.564], [1.178, 3.405, 15.821], [10.058, 5.403, 12.209], [3.847, 4.267, 16.279], [3.629, 3.981, 11.613], [0.579, 5.03, 17.588], [4.686, 2.281, 15.23], [7.989, 9.304, 12.018]]}, "run_times": ["melt and quench of 2 cells with the learned potential PET-MAD, 64 runs (166 atoms): 2,533 to 7,048 s each on 4 vCPUs (AMD EPYC, Intel Xeon).", "r²SCAN relaxation, 128 runs (166 atoms): 292 to 1,799 s each on 16 vCPUs (AMD EPYC, Intel Xeon).", "HSE06 single point, 4 runs (166 atoms): 450 to 884 s each on 16 vCPUs (AMD EPYC, Intel Xeon)."]}